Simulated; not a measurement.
{"formula": "KGdHgS3", "space_group": "Cmcm", "property": "band gap", "method": {"name": "HSE06, without phonons or spin–orbit coupling, but for the values that name the coupling", "program": "dft", "known_error": "In our tests on 150 semiconductors to which it gave 1 to 4 eV, HSE06 missed the measured gap by 0.3 eV on average, and was up to about 1 eV too narrow in ionic ones."}, "notes": ["Whether the gap is direct is judged in the zone of the magnetic cell, which is twice as large as the crystal's primitive cell and folds its bands.", "That is with the moments along c, and is only an estimate, since a magnet's band edges may be other states in the two methods.", "The remaining notes are on the crystal's structure and ground state.", "r²SCAN+rVV10 can choose the wrong magnetic order, or give one to a crystal that really has none."], "structure": {"cell": {"a": 4.114, "b": 14.045, "c": 10.69}, "sites": [["K", "4c", 0, 0.2616, 0.25], ["Gd", "4a", 0, 0, 0], ["Hg", "4c", 0, 0.5526, 0.25], ["S", "4c", 0, 0.9342, 0.25], ["S", "8f", 0, 0.3688, 0.5445]], "relaxed_in": "r²SCAN+rVV10", "starting_structure": "a calculated one from the Alexandria database"}, "values": {"band_gap_eV": 2.81, "gap_type": "direct", "least_direct_gap_eV": 2.81, "band_gap_with_spin_orbit_eV": 2.79}, "ground_state": {"method": "r²SCAN+rVV10", "program": "dft", "energy_above_hull_meV_per_atom": 58, "band_gap_eV": 2.18, "band_gap_with_spin_orbit_eV": 2.16, "magnetic_order": "antiferromagnetic"}, "notes_on_the_results": {"notes": ["The gap with spin–orbit coupling is HSE06's, less the 0.02 eV that the coupling takes from the gap in r²SCAN+rVV10 on this structure."]}, "run_times": {"this_property": ["HSE06 single point with band energies (24 atoms, 12 k-points, bands at 6 k-points, spin-polarised): 46 s on 32 vCPUs (Intel Xeon)."]}}